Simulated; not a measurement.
{"series": "on bare Ir(111): MoL₆ dissociates at its bond to L", "what_changes": "the ligand L", "about": "These values are gathered from the members' own records, and the series may have further members that aren't given here. A pair of members is compared in the methods that have both. The methods disagree on it if two put it in opposite orders, each by more than any stated margin, and it's otherwise too close to tell if one is within that margin. Signs are counted likewise. A percentage is null where the mean size is within the margin. Agreement between methods doesn't show that they're right.", "quantities": [{"quantity": "the largest rise on the whole way from the reactants to the products, any desorption included, in eV", "methods_and_checks": ["Plane-wave PAW DFT on slabs in the DFT code, with no zero-point terms. A learned potential proposed the structures, r²SCAN+rVV10 converged them, and any other method is a single point on those. This sort of step missed our check against measurements. Against 10 barriers from the gas to the dissociation of H₂, CH₄ and NH₃ on elemental metals, derived from experiments, r²SCAN+rVV10 was off by 0.34 eV on average (55% of their mean size), and too low in 9. Of 24 differences over 0.3 eV between those cases, r²SCAN+rVV10 had the right sign in 24, and was off by 0.26 eV (35%) on average. Most of the references are for a rigid face, where ours relaxes. That of H₂ on Ru is on the way in from the gas, where ours is a later saddle. No precursor was checked. RPBE has no dispersion term, so can put a state that dispersion binds, as it does a large adsorbed molecule, far too high. The methods' agreement is therefore also counted without it."], "members": [{"member": "CO", "note": "No saddle was found. Its own record lists a doubt.", "r²SCAN+rVV10": 0.0}, {"member": "F", "note": "Its own record lists a doubt.", "r²SCAN+rVV10": 0.44, "rev-vdW-DF2": 0.4, "RPBE": 1.29}]}, {"quantity": "the reaction energy, in eV", "methods_and_checks": ["Plane-wave PAW DFT on slabs in the DFT code, with no zero-point terms. A learned potential proposed the structures, r²SCAN+rVV10 converged them, and any other method is a single point on those. This sort of step missed our check against measurements. Against 10 barriers from the gas to the dissociation of H₂, CH₄ and NH₃ on elemental metals, derived from experiments, r²SCAN+rVV10 was off by 0.34 eV on average (55% of their mean size), and too low in 9. Of 24 differences over 0.3 eV between those cases, r²SCAN+rVV10 had the right sign in 24, and was off by 0.26 eV (35%) on average. Most of the references are for a rigid face, where ours relaxes. That of H₂ on Ru is on the way in from the gas, where ours is a later saddle. No precursor was checked. RPBE has no dispersion term, so can put a state that dispersion binds, as it does a large adsorbed molecule, far too high. The methods' agreement is therefore also counted without it."], "members": [{"member": "CO", "note": "Its own record lists a doubt. On a finer k-mesh, r²SCAN+rVV10 gives -3.89 eV.", "r²SCAN+rVV10": -3.93, "rev-vdW-DF2": -3.25, "RPBE": -1.12}, {"member": "F", "note": "Its own record lists a doubt.", "r²SCAN+rVV10": -0.9, "rev-vdW-DF2": -0.28, "RPBE": 0.96}], "agreement": {"margin": 0.03, "all methods but RPBE": {"on_each_member's_sign": {"agree": 2, "disagree": 0}, "on_each_pair's_order": {"agree": 1, "disagree": 0}}, "all methods": {"on_each_member's_sign": {"agree": 1, "disagree": 1}, "on_each_pair's_order": {"agree": 1, "disagree": 0}}, "rev-vdW-DF2 against r²SCAN+rVV10": {"on_each_member's_sign": {"agree": 2, "disagree": 0}, "on_each_pair's_order": {"agree": 1, "disagree": 0}, "mean_difference": 0.65, "mean_absolute_difference_as_percent_of_the_mean_size": 26.9, "mean_absolute_difference_in_changes_between_members_as_percent_of_their_mean_size": 2.0}, "RPBE against r²SCAN+rVV10": {"on_each_member's_sign": {"agree": 1, "disagree": 1}, "on_each_pair's_order": {"agree": 1, "disagree": 0}, "mean_difference": 2.33, "mean_absolute_difference_as_percent_of_the_mean_size": 96.7, "mean_absolute_difference_in_changes_between_members_as_percent_of_their_mean_size": 31.4}}}]}